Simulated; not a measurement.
{"material": "amorphous SiO₂/largely crystalline HfO₂ with an oxide layer of 75% Ca and 25% Nb", "family": "dipole layers between amorphous silica and largely crystalline hafnia", "design": {"dopant": "Nb", "codopant": "Ca", "share": 75}, "added_cations_1e14_per_cm2": {"Ca": 5.44, "Nb": 1.81}, "method": "Learned potentials made this structure. NEP89 quenched the two films, and PET-MAD relaxed them, and then, with every mass set to 25 u, melted the middle of the stack at 5000 K, held it at 3200 K for 4.5 ps, cooled it to 1400 K in 9 ps and then to 100 K, and relaxed it. r²SCAN at 500 eV (PAW, Γ point, dipole correction) then relaxed it for up to 12 steps, towards 0.12 eV/Å. Atoms tagged 0 stayed where the potentials put them, and those tagged 2 moved as one body. The undoped stacks' and crystalline oxides' values were calculated beforehand in the DFT code, with the same PAW files. A threshold shift is the vacuum step of a blank, which is the same stack with a layer of HfO₂, less this stack's.", "check_against_measurements": "This method missed its check: for six elements, differences between mean shifts were 0.32 V off, where 0.25 was allowed and predicting no change gives 0.44. That supports a large change's direction, and not its size. The other quantities are unchecked. No measured shift was compared for Ca. No measured shift was compared for Nb.", "limits": "There is no silicon channel, gate metal or fixed charge, and the layer was put at the interface by hand. The potentials have no explicit long-range electrostatics. PET-MAD's energies favour large dipoles more than r²SCAN's do, so it probably exaggerates differences between layers. The slab's free faces can set its gap. The melt's height is fixed by an assumed volume for each oxide, which the added thickness mostly repeats.", "note": "This is one small glass. Its step scatters from glass to glass by 0.6 to 1.2 V, depending on the layer, so only the mean of many is a prediction. A state's shares are as the DFT code divides it among the atoms, and another division would give other shares.", "zero_of_the_shifts": "The blank only adds HfO₂ to HfO₂, which should shift nothing, yet its vacuum step lies 0.26 ± 0.05 V from that of the stack with no layer, for an unknown cause. So the zero of these shifts is unsure by about that much, and those from the blank were mostly more negative than the measured ones.", "threshold_shift_of_all_cells_V": {"mean": -0.777, "standard_error": 0.077, "cells": 128, "mean_from_the_stack_with_no_layer": -0.513}, "r2SCAN": {"vacuum_step_hafnia_less_silica_eV": 0.004, "slab_gap_eV": 2.924, "highest_filled_state_shares": {"Si": 0.0, "O": 0.96, "Hf": 0.04, "Ca": 0.0, "Nb": 0.0}, "lowest_empty_state_shares": {"Si": 0.02, "O": 0.33, "Hf": 0.02, "Ca": 0.01, "Nb": 0.62}, "threshold_shift_V": -1.409, "largest_force_left_eV_per_angstrom": 0.481, "dopants": {"Ca": {"effective_coordination_number": 4.98, "oxygen_bond_angstrom": 2.357, "share_of_its_oxygens_on_Si": 0.36, "share_of_its_oxygens_on_Hf": 0.82}, "Nb": {"effective_coordination_number": 5.11, "oxygen_bond_angstrom": 1.941, "share_of_its_oxygens_on_Si": 0.27, "share_of_its_oxygens_on_Hf": 0.64}}, "Si_O_Si_bridges": 43, "oxygens_on_one_Si": 10, "O_O_bonds": 0}, "structure_from_the_learned_potentials": {"cell_angstrom": [10.5, 10.5, 29.0], "elements": "Si O Si O O Si Si O Si O O O O Si O Si O O O O Si O Si O O Si Si Si O O O O Si O O Si O O O Si O O O Si O Si O O O O O O O Si Si O O O O O O O Si Si Si O Si O O Si O O O Hf O O O Hf Hf O Hf O O O O O O O O O O Hf O O O Hf O O O Hf O O O O O Hf O O O Hf O Hf O Hf Hf O Hf O O O O O Hf Hf O Hf Hf O O O Hf O Hf Hf O O Hf O O O Hf O Hf Hf O Ca O Ca O O Ca Nb O Ca O O O Ca O Ca O Nb O", "tags": "0000110001101111111110100001111010101101010011010100110011100000000011001221112122121221222111111121221122212212212212111222111122122112212221111111111111111111111", "positions_angstrom": [[4.75, 7.036, 8.805], [2.42, 5.132, 6.059], [0.911, 1.338, 6.324], [9.968, 1.146, 5.555], [5.337, 0.763, 12.718], [7.358, 5.69, 9.484], [4.015, 5.354, 6.437], [6.361, 6.863, 9.015], [9.177, 10.267, 5.988], [7.889, 4.463, 15.35], [3.398, 10.343, 14.492], [8.077, 5.046, 8.158], [2.201, 4.423, 12.869], [2.833, 10.14, 12.985], [6.516, 4.597, 10.341], [8.954, 7.939, 10.647], [3.054, 4.734, 10.39], [8.021, 2.123, 14.545], [4.653, 0.904, 9.879], [2.016, 8.616, 9.964], [1.643, 4.711, 9.592], [4.184, 5.686, 8.046], [3.059, 8.022, 11.056], [8.884, 2.545, 8.27], [4.571, 6.675, 5.649], [6.017, 2.934, 6.412], [1.333, 4.062, 6.653], [4.494, 1.357, 11.472], [9.976, 8.142, 9.453], [5.598, 3.096, 14.901], [3.672, 9.054, 12.114], [9.097, 10.41, 7.628], [0.576, 4.439, 12.497], [2.568, 8.235, 5.668], [2.902, 1.01, 12.02], [8.727, 3.839, 7.297], [7.868, 9.142, 10.543], [7.131, 1.084, 9.883], [7.56, 3.459, 6.207], [7.107, 3.447, 14.362], [10.188, 4.301, 6.659], [4.82, 2.941, 11.475], [1.618, 2.688, 5.818], [0.97, 7.788, 9.021], [1.294, 6.223, 9.149], [8.192, 0.229, 10.784], [4.386, 8.223, 7.745], [8.536, 0.471, 12.32], [6.209, 0.022, 7.664], [9.67, 0.723, 10.079], [0.701, 8.116, 7.486], [10.209, 9.089, 5.468], [0.574, 4.277, 10.796], [3.167, 5.295, 11.914], [6.171, 10.5, 6.034], [0.667, 1.459, 7.924], [8.356, 6.437, 10.532], [4.733, 5.337, 12.316], [4.262, 7.346, 10.273], [5.818, 1.536, 5.572], [7.659, 10.104, 5.458], [1.819, 3.884, 8.174], [4.148, 8.184, 6.122], [5.887, 1.155, 8.774], [1.2, 8.951, 6.182], [4.926, 4.071, 6.019], [9.696, 1.158, 8.514], [5.078, 9.391, 5.533], [6.949, 3.978, 12.831], [5.792, 4.204, 11.732], [1.77, 10.483, 6.194], [5.759, 2.565, 7.983], [1.766, 0.991, 19.967], [4.229, 2.489, 23.118], [0.229, 9.493, 21.529], [1.846, 7.268, 14.807], [6.636, 2.387, 17.747], [5.915, 0.461, 17.778], [6.895, 7.739, 22.015], [10.443, 7.286, 16.769], [4.232, 5.988, 23.117], [3.086, 0.74, 23.54], [4.313, 1.203, 16.602], [5.528, 7.738, 23.487], [1.978, 7.867, 19.885], [0.231, 5.991, 21.529], [5.479, 9.492, 21.531], [3.353, 5.838, 16.978], [0.276, 4.239, 23.484], [8.005, 2.489, 21.726], [8.007, 5.99, 21.724], [9.711, 2.838, 15.576], [4.454, 7.254, 19.241], [10.252, 9.744, 18.173], [1.917, 3.992, 19.94], [3.078, 5.677, 19.107], [7.027, 0.682, 19.763], [4.903, 9.122, 17.723], [8.335, 4.24, 23.537], [8.71, 5.816, 19.713], [5.476, 2.491, 21.531], [3.087, 7.74, 23.539], [0.066, 1.122, 15.136], [4.329, 0.598, 19.235], [0.226, 2.488, 21.526], [9.481, 2.488, 23.114], [3.085, 4.24, 23.542], [10.327, 3.219, 13.177], [5.527, 4.238, 23.487], [9.483, 9.488, 23.118], [9.419, 1.125, 19.726], [9.48, 5.988, 23.114], [0.279, 0.74, 23.486], [1.426, 5.902, 16.312], [1.644, 4.24, 22.013], [2.757, 9.49, 21.727], [0.401, 2.465, 19.236], [5.479, 5.989, 21.53], [1.987, 2.359, 17.916], [7.264, 7.743, 19.998], [9.611, 4.038, 19.552], [8.337, 0.741, 23.542], [4.231, 9.49, 23.116], [6.894, 0.74, 22.016], [4.28, 4.078, 18.854], [8.682, 9.693, 19.54], [6.299, 7.647, 18.219], [0.487, 4.349, 15.731], [2.754, 2.49, 21.728], [2.758, 5.988, 21.727], [3.338, 2.366, 19.433], [5.527, 0.741, 23.488], [1.644, 0.739, 22.012], [3.547, 9.148, 19.312], [7.462, 9.376, 17.942], [8.006, 9.49, 21.733], [1.646, 7.74, 22.013], [9.471, 2.505, 17.554], [8.337, 7.737, 23.541], [0.278, 7.741, 23.485], [6.893, 4.24, 22.013], [7.16, 4.322, 19.928], [5.136, 1.088, 14.796], [7.956, 2.57, 19.217], [5.986, 6.892, 16.369], [1.963, 0.595, 16.481], [2.323, 9.034, 17.672], [8.526, 10.425, 14.563], [1.294, 9.603, 13.07], [6.489, 0.045, 15.68], [8.318, 6.584, 15.861], [0.397, 7.736, 13.507], [9.869, 8.136, 11.944], [4.004, 7.885, 15.906], [9.702, 7.71, 19.586], [9.509, 8.216, 14.544], [0.046, 5.876, 13.082], [0.19, 1.192, 12.364], [2.444, 6.8, 11.952], [5.646, 4.401, 16.986], [1.238, 6.006, 18.344], [0.611, 8.104, 18.346], [7.815, 6.136, 17.997]]}, "structure_after_r2SCAN": {"cell_angstrom": [10.5, 10.5, 29.0], "elements": "Si O Si O O Si Si O Si O O O O Si O Si O O O O Si O Si O O Si Si Si O O O O Si O O Si O O O Si O O O Si O Si O O O O O O O Si Si O O O O O O O Si Si Si O Si O O Si O O O Hf O O O Hf Hf O Hf O O O O O O O O O O Hf O O O Hf O O O Hf O O O O O Hf O O O Hf O Hf O Hf Hf O Hf O O O O O Hf Hf O Hf Hf O O O Hf O Hf Hf O O Hf O O O Hf O Hf Hf O Ca O Ca O O Ca Nb O Ca O O O Ca O Ca O Nb O", "tags": "0000110001101111111110100001111010101101010011010100110011100000000011001221112122121221222111111121221122212212212212111222111122122112212221111111111111111111111", "positions_angstrom": [[4.75, 7.036, 8.805], [2.42, 5.132, 6.059], [0.911, 1.338, 6.324], [9.968, 1.146, 5.555], [5.218, 0.782, 12.676], [7.318, 5.657, 9.468], [4.015, 5.354, 6.437], [6.361, 6.863, 9.015], [9.177, 10.267, 5.988], [8.001, 4.305, 15.071], [3.247, 10.431, 14.409], [8.077, 5.046, 8.158], [2.13, 4.412, 12.821], [2.791, 10.148, 12.883], [6.394, 4.562, 10.216], [8.903, 7.856, 10.605], [3.051, 4.7, 10.36], [7.94, 1.975, 14.308], [4.627, 0.872, 9.822], [1.975, 8.651, 9.974], [1.654, 4.744, 9.557], [4.184, 5.686, 8.046], [3.034, 8.023, 11.036], [8.884, 2.545, 8.27], [4.571, 6.675, 5.649], [6.017, 2.934, 6.412], [1.333, 4.062, 6.653], [4.415, 1.344, 11.399], [9.945, 7.966, 9.418], [5.59, 3.113, 14.721], [3.683, 9.027, 12.105], [9.097, 10.41, 7.628], [0.502, 4.441, 12.413], [2.568, 8.235, 5.668], [2.822, 0.974, 11.872], [8.727, 3.839, 7.297], [7.837, 9.066, 10.39], [7.116, 1.069, 9.866], [7.56, 3.459, 6.207], [7.102, 3.329, 14.138], [10.188, 4.301, 6.659], [4.721, 2.925, 11.38], [1.618, 2.688, 5.818], [0.97, 7.788, 9.021], [1.427, 6.258, 9.066], [8.154, 0.138, 10.712], [4.386, 8.223, 7.745], [8.44, 0.307, 12.252], [6.209, 0.022, 7.664], [9.641, 0.672, 10.055], [0.701, 8.116, 7.486], [10.209, 9.089, 5.468], [0.534, 4.394, 10.72], [3.123, 5.268, 11.876], [6.171, 10.5, 6.034], [0.667, 1.459, 7.924], [8.283, 6.356, 10.569], [4.692, 5.298, 12.27], [4.243, 7.354, 10.258], [5.818, 1.536, 5.572], [7.659, 10.104, 5.458], [1.819, 3.884, 8.174], [4.148, 8.184, 6.122], [5.887, 1.155, 8.774], [1.2, 8.951, 6.182], [4.926, 4.071, 6.019], [9.696, 1.158, 8.514], [5.078, 9.391, 5.533], [6.937, 3.902, 12.63], [5.715, 4.164, 11.624], [1.77, 10.483, 6.194], [5.759, 2.565, 7.983], [1.9, 0.751, 19.428], [4.346, 2.24, 22.644], [0.345, 9.244, 21.055], [1.947, 7.205, 14.537], [6.744, 2.163, 17.388], [6.002, 0.267, 17.558], [7.012, 7.49, 21.541], [10.534, 6.911, 16.347], [4.348, 5.739, 22.642], [3.202, 0.491, 23.065], [4.287, 1.329, 16.643], [5.645, 7.488, 23.013], [2.073, 7.593, 19.441], [0.348, 5.742, 21.055], [5.596, 9.243, 21.057], [3.503, 5.643, 16.573], [0.393, 3.99, 23.01], [8.122, 2.24, 21.252], [8.124, 5.74, 21.25], [9.704, 2.742, 15.238], [4.57, 7.042, 18.8], [10.372, 9.456, 17.641], [2.036, 3.709, 19.428], [3.208, 5.435, 18.714], [7.167, 0.428, 19.349], [4.975, 8.977, 17.366], [8.452, 3.99, 23.063], [8.772, 5.601, 19.248], [5.593, 2.241, 21.056], [3.204, 7.491, 23.064], [-0.081, 0.964, 14.726], [4.462, 0.325, 18.988], [0.342, 2.239, 21.052], [9.597, 2.239, 22.64], [3.201, 3.991, 23.068], [10.213, 3.187, 12.964], [5.643, 3.989, 23.013], [9.6, 9.239, 22.643], [9.555, 0.856, 19.271], [9.597, 5.739, 22.64], [0.396, 0.491, 23.012], [1.599, 5.63, 15.89], [1.761, 3.99, 21.539], [2.874, 9.241, 21.253], [0.499, 2.277, 18.829], [5.596, 5.74, 21.056], [1.847, 2.115, 17.323], [7.395, 7.525, 19.519], [9.689, 3.843, 19.164], [8.454, 0.492, 23.068], [4.348, 9.24, 22.642], [7.011, 0.49, 21.542], [4.373, 3.839, 18.407], [8.841, 9.456, 19.082], [6.4, 7.5, 17.766], [0.664, 4.051, 15.378], [2.871, 2.241, 21.254], [2.875, 5.739, 21.253], [3.411, 2.052, 18.598], [5.644, 0.492, 23.014], [1.76, 0.49, 21.538], [3.624, 8.921, 18.946], [7.583, 9.21, 17.48], [8.123, 9.241, 21.259], [1.762, 7.49, 21.539], [9.485, 2.327, 17.19], [8.454, 7.488, 23.067], [0.395, 7.492, 23.011], [7.01, 3.99, 21.539], [7.233, 4.113, 19.429], [4.945, 1.16, 14.746], [8.072, 2.345, 18.835], [6.13, 6.906, 15.865], [1.5, 0.195, 16.217], [2.411, 8.762, 17.262], [8.319, 10.288, 14.477], [1.287, 9.533, 12.915], [6.246, -0.047, 15.418], [8.382, 6.459, 15.429], [0.407, 7.73, 13.426], [9.792, 8.089, 11.901], [4.07, 7.811, 15.584], [9.824, 7.476, 19.141], [9.577, 8.306, 14.478], [-0.025, 5.846, 13.075], [0.058, 1.074, 12.383], [2.399, 6.773, 11.867], [5.897, 4.267, 16.805], [1.383, 5.748, 17.908], [0.732, 7.782, 17.902], [7.829, 5.926, 17.535]]}, "run_times": ["melt and quench of 2 cells with the learned potential PET-MAD, 64 runs (163 atoms): 3,437 to 7,328 s each on 4 vCPUs (AMD EPYC).", "r²SCAN relaxation, 128 runs (163 atoms): 124 to 927 s each on 16 vCPUs (AMD EPYC, Intel Xeon).", "HSE06 single point, 4 runs (163 atoms): 582 to 1,084 s each on 16 vCPUs (AMD EPYC, Intel Xeon)."]}